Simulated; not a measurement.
{"fragment": "NH2", "formula": "H2N", "covered_by": "CN*, 7 in the cell, or 6.8 a nm²", "face": "Ir(111)", "about": "Part of a network of reactions for the thermal atomic layer deposition of Ir on itself. The slab was cut from the crystal at rev-vdW-DF2's lattice (a = 3.859 Å), and is 11.1 Å thick, with its lowest 67% of atoms held. In rev-vdW-DF2's tests of this slab with Cl, CO and an adatom, a finer k-mesh than the energies' moved an energy of adsorption by up to 0.02 eV (1.0%), a wider cell (where the site was the same) by 0.05 eV (2.3%), and more held layers by 0.06 eV (2.9%), where the percentages are of those energies' mean size.", "method": "Plane-wave PAW DFT in our DFT code. rev-vdW-DF2 made the structures and vibrations, from starts that learned potentials proposed, and r²SCAN+rVV10, optB88-vdW and RPBE are single points on those structures. optB88-vdW is close kin to rev-vdW-DF2, so their agreement shows little. RPBE has no dispersion, so it binds large fragments too weakly, to the slab and to each other. A star marks what is adsorbed. Energies are electronic, with no zero-point energy unless they say so. PET-MAD ran with D3 dispersion. The slab is Ir96, with its lowest 64 atoms held, in a cell of 1.03 nm² by 27.5 Å, with a dipole correction. Its k-mesh is 2×2 shifted for structures and 3×3 shifted for energies, which are extrapolated from a Gaussian smearing of 0.2 eV. Each energy had a search for lower electronic states. rev-vdW-DF2's also tested for a magnet, and the other methods have spin only where it found one. In a bond or a structure the slab's atoms are marked (s) and the layer's (l), and z is from the slab's highest atom under the layer alone. Atoms count as bonded within 1.22 times the sum of their covalent radii plus 0.1 Å, and hollows of different stacking aren't told apart. Wavenumbers are with the slab held still, so by the reduced mass the stretch of a bond to one of its atoms is too low, by up to about half where that atom is much the lighter. The layer is held still too, so the stretch of a heavy atom's bond to one of its light atoms can be several times too low. The layer's copies are spectators, and whatever the equation names is added to them. Every structure has that same count, which stay whole on the slab but are arranged anew, and its energy is taken against the layer alone, as its own search arranged it, which needn't be the lowest way. What is added can squeeze the spectators into the rest of a small cell, which can cost more than on a wide face at this coverage. Only a metal atom that is added, bare or in a complex, may bond to spectators, and not if one of its ligands is their like. Any other bond to one counts as another species, and so as another step. Whether such a layer would form, or last at a process's temperature, isn't tested here.", "the_layer_alone_in_rev-vdW-DF2": {"copies_by_their_bonds": {"C to 2 Ir; N to 1 Ir": 6, "C to 1 Ir": 1}}, "known_errors": ["Against 9 binding energies of H, O and small molecules on Ru, Rh and Ir, derived from measurements, the mean absolute error was 0.33 eV (29% of the mean size) in rev-vdW-DF2, 0.49 (43%) in r²SCAN+rVV10, 0.33 (29%) in optB88-vdW and 0.29 (25%) in RPBE. In rev-vdW-DF2, all of them were too strong. RPBE's error is mostly that of NH₃ and two alkanes, which it binds too weakly or not at all. In rev-vdW-DF2, 7 differences between them of over 0.2 eV (0.61 on average) were 25% off, and 100% had the right sign. So rev-vdW-DF2 missed our pass mark (0.2 eV and 25%, with differences under 50% off and 85% right in sign). Trends between faces are barely tested. No measured case had a halogen, a precursor or a large ligand, or was on Mo or a compound.", "That check is of clean faces. Among spectators only two values were checked, water's binding among O on Ru and CO's barrier to burning among O on Rh (with 0.44 of a layer, against the measured 0.5), and the mean absolute error was 0.18 eV (20% of the mean size) in rev-vdW-DF2, 0.33 (37%) in r²SCAN+rVV10, 0.18 (21%) in optB88-vdW and 0.27 (30%) in RPBE. These are too few for a pass.", "A lower arrangement may exist. A fragment that is no step's reactant has seldom had such a start.", "Of 161 random states and tops on covered faces, a search twice as long from another seed found one lower by over 0.1 eV for 29 (18%), by 1.12 eV at most, and only a higher one for 25. It found one for 1 of the 2 that had none.", "In 14 random cases with no spin in the narrower cells, VASP's r²SCAN+rVV10 gave the saddles' heights over their two ends within 0.008 eV of this program's on average (1.0% of their mean size), and 0.04 eV at worst."], "search": "The learned potential PET-MAD relaxed 72 starts, and then 32 changes to the lowest. Some were set aside, as it bonded to a spectator (17 starts). Another learned potential relaxed the lowest again. DFT relaxed 5 of the proposed structures.", "reaction": "NH3(g) → NH2* + 0.5 H2(g)", "its_energy_eV": {"covered": {"rev-vdW-DF2": -0.5, "r²SCAN+rVV10": -0.53, "optB88-vdW": -0.51, "RPBE": 0.18, "range": "0.71 eV, 165% of their mean size (0.03 eV without RPBE)", "signs": "differ, but only by RPBE's"}, "clean": {"rev-vdW-DF2": -0.5, "r²SCAN+rVV10": -0.61, "optB88-vdW": -0.47, "RPBE": 0.08}}, "rise_from_the_clean_face_eV": {"rev-vdW-DF2": 0.0, "r²SCAN+rVV10": 0.08, "optB88-vdW": -0.03, "RPBE": 0.1, "range": "0.13 eV, of values near zero (0.11 eV without RPBE)", "signs": "too near zero to tell"}, "in_rev-vdW-DF2": {"bonded": "N to 2 Ir", "bonded_on_the_clean_face": "N to 2 Ir", "bonds_to_the_slab_Å": {"N1–Ir(s)": [2.05, 2.09]}, "own_bonds_Å": {"N1–H2": 1.04, "N1–H3": 1.03}, "bader_charge_e": -0.05, "bader_charges_e": {"N1": -0.96, "H2": 0.45, "H3": 0.46}, "work_function_eV": {"the_layer_alone": 7.6, "with_it": 7.33}, "wavenumbers_cm-1": "348 399 550 871 888 979 1514 3129 3251", "to_the_nearest_spectators_Å": ["H2–N(l) 1.86", "H3–N(l) 1.97", "N1–C(l) 2.87"], "structure_Å": "N1 0.00 0.00 1.64; H2 -0.04 0.84 2.25; H3 0.02 -0.87 2.20; Ir(s) -1.14 0.08 -0.06; Ir(s) 1.52 0.12 0.21; N(l) -0.43 2.66 2.25; N(l) 0.67 -2.73 2.21; C(l) 2.87 -0.09 1.61"}, "run_times": ["a search for a fragment's layers with the learned potential PET-MAD (132 atoms): 5,350 s on 16 vCPUs (AMD EPYC).", "anneals by molecular dynamics, and relaxations with a learned potential, and not DFT (110 atoms): 112 s on one shared H100.", "relaxations with a learned potential, and not DFT, 2 runs (110 to 113 atoms): 2 to 3 s each on one shared H100.", "rev-vdW-DF2 relaxation of a slab in our DFT code, 10 runs (110 to 113 atoms): 85 to 403 s each on 16 vCPUs (AMD EPYC, Intel Xeon).", "rev-vdW-DF2 single point on a slab in our DFT code, with a search for lower electronic states, 3 runs (110 to 113 atoms): 212 to 883 s each on 16 vCPUs (AMD EPYC, Intel Xeon).", "a search for a fragment's poses with the learned potential PET-MAD (99 atoms): 102 s on 16 vCPUs (AMD EPYC).", "a search for a fragment's poses among spectators with the learned potential PET-MAD (113 atoms): 407 s on 16 vCPUs (AMD EPYC).", "r²SCAN+rVV10 single point on a slab in our DFT code, with a search for lower electronic states, 2 runs (110 to 113 atoms): 251 to 609 s each on 16 vCPUs (AMD EPYC, Intel Xeon).", "optB88-vdW single point on a slab in our DFT code, with a search for lower electronic states, 2 runs (110 to 113 atoms): 66 to 235 s each on 16 vCPUs (AMD EPYC, Intel Xeon).", "RPBE single point on a slab in our DFT code, with a search for lower electronic states, 2 runs (110 to 113 atoms): 61 to 75 s each on 16 vCPUs (AMD EPYC).", "rev-vdW-DF2 force constants of an adsorbate by finite differences in our DFT code (113 atoms): 473 s on 16 vCPUs (AMD EPYC)."]}